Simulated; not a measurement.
{"formula": "K2Pd(CN)4", "space_group": "P2_1/c", "property": "band gap", "method": {"name": "HSE06, without phonons or spin–orbit coupling, but for the values that name the coupling", "program": "dft", "known_error": "In our tests on nine compounds of Pd, Pt or Ir without moments, none an oxide, fluoride or chloride, HSE06 missed the measured gap by 0.3 eV on average, either way."}, "notes": ["Coordinates of k are in the reciprocal axes of the conventional cell."], "structure": {"cell": {"a": 4.304, "b": 7.831, "c": 13.279, "beta": 93.23}, "sites": [["K", "4e", 0.2791, 0.0468, 0.6551], ["Pd", "2a", 0, 0, 0], ["C", "4e", 0.157, 0.221, 0.9504], ["C", "4e", 0.1601, 0.6228, 0.3832], ["N", "4e", 0.2452, 0.1464, 0.425], ["N", "4e", 0.2472, 0.7004, 0.3155]], "relaxed_in": "r²SCAN", "starting_structure": "a calculated one from the Materials Project"}, "values": {"band_gap_eV": 5.47, "gap_type": "direct", "valence_top_at": "zone-boundary point k = (0.5, 0, 0)", "conduction_bottom_at": "zone-boundary point k = (0.5, 0, 0)", "least_direct_gap_eV": 5.47, "band_gap_with_spin_orbit_eV": 5.43}, "ground_state": {"method": "r²SCAN", "program": "dft", "energy_above_hull_meV_per_atom": 94, "band_gap_eV": 4.26, "magnetic_order": "none"}, "notes_on_the_results": {"notes": ["The gap with spin–orbit coupling is HSE06's, less the 0.04 eV that the coupling takes from the gap in r²SCAN on this structure."]}, "run_times": {"this_property": ["HSE06 single point with band energies (22 atoms, 20 k-points, bands at 6 k-points): 29 s on 16 vCPUs (AMD EPYC).", "r²SCAN+SOC single point with band energies (22 atoms, 30 k-points, with a search for the band edges over many further k-points): 23 s on 16 vCPUs (AMD EPYC).", "Together these used 14 vCPU-minutes.", "Of these, the runs added for a study of the band edges with spin–orbit coupling (methods run: r²SCAN+SOC) used 6.1 vCPU-minutes.", "A calculation may also rest on runs that weren't added for it."]}}